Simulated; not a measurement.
{"formula": "Rb2NpI2Br4", "space_group": "I4/mmm", "property": "orbital make-up of the electronic states", "method": {"name": "r²SCAN+U (U = 1 eV on Np), with Löwdin's projections of the states", "program": "dft", "known_error": "We haven't tested it with a U on an f shell, and without a U another choice of orbitals often changes a share by 10 to 60% of itself, and typically moves a centre by 0.1 eV, or by 0.3 for an early metal's d and 0.7 for a metal's p."}, "notes": ["The DFT code projects the states on free atoms' orbitals, made orthogonal by Löwdin's method, and our own script averages over energy, so counts and shares are approximate.", "A shell's centre is the mean energy of the middle 80% of its filled states, over all its element's atoms, and its marks are the means around their 10% and 90% points. Its count includes its share of the bonds, so a formally empty shell has one too.", "Energies are from the valence-band top, and states are counted down to −12 eV, or −17 for Rb 4p, Np 6d, I 5p and Br 4p. A shell may have gaps between its marks, so its centre is a mean and needn't be a level. Weight in a distant band can pull a mark far out, and the centre too.", "The U lowers the filled states of the shell that it acts on and raises the empty ones, so these figures depend on its size.", "In reality the 5f states of Np are much changed by spin–orbit coupling and by correlation, which are left out, so their figures are only a rough guide.", "The shares of the highest filled and the lowest empty state are means over any states that are degenerate with them. Those within 0.3 eV can differ, since a flatter band nearby can outweigh that state.", "The rest of the states lies in shells that aren't named, such as most elements' outer s, or in no orbital, as between the atoms. Most metals' empty p shells aren't projected on, so their neighbours' counts and shares take in part of that weight.", "The d shell of Np is wide enough to take in part of the neighbours' states, so its weight in the filled states can be too high.", "These states are calculated without spin–orbit coupling, which would split Br 4p, I 5p and Rb 4p.", "The remaining notes are on the crystal's structure and ground state.", "The ground state's moments on neptunium are the spins alone, without the orbital moments that spin–orbit coupling brings. The real moments on neptunium, and their order, may be quite different, or they may vanish.", "With spin–orbit coupling a gap in r²SCAN+U is usually too narrow, so it needn't be nearer the real one than the gap without.", "r²SCAN+U can choose the wrong magnetic order, or give one to a crystal that really has none."], "caution": "The crystal's structure or ground state is in some doubt; see the notes after the results.", "values": {"filled_shells": {"Rb 4p": {"electrons_per_atom": 6.0, "centre_eV": -9.94, "lower_mark_eV": -10.0, "upper_mark_eV": -9.9}, "Np 6d": {"electrons_per_atom": 2.3, "centre_eV": null, "lower_mark_eV": null, "upper_mark_eV": -1.3}, "Np 5f": {"electrons_per_atom": 3.9, "centre_eV": -1.03, "lower_mark_eV": -1.8, "upper_mark_eV": -0.3}, "I 5p": {"electrons_per_atom": 5.4, "centre_eV": -0.9, "lower_mark_eV": -2.1, "upper_mark_eV": -0.2}, "Br 4p": {"electrons_per_atom": 5.4, "centre_eV": -1.51, "lower_mark_eV": -2.5, "upper_mark_eV": -0.5}}, "shares_within_0.3_eV_of_the_valence_band_top_percent": {"I 5p": 51, "Br 4p": 34, "Np 5f": 14, "the rest": 1}, "shares_within_0.3_eV_of_the_conduction_band_bottom_percent": {"Np 5f": 82, "Br 4p": 11, "I 5p": 5, "the rest": 1}, "shares_of_the_highest_filled_state_percent": {"I 5p": 62, "Br 4p": 38}, "shares_of_the_lowest_empty_state_percent": {"Np 5f": 83, "I 5p": 11, "Br 4p": 5, "the rest": 2}}, "structure": {"cell": {"a": 7.884, "c": 11.739}, "sites": [["Rb", "4d", 0, 0.5, 0.25], ["Np", "2a", 0, 0, 0], ["I", "4e", 0, 0, 0.2571], ["Br", "8h", 0.2469, 0.2469, 0]], "relaxed_in": "r²SCAN+U (U = 1 eV on Np)", "starting_structure": "a calculated one from the Alexandria database"}, "ground_state": {"method": "r²SCAN+U", "program": "dft", "energy_above_hull_meV_per_atom": 31, "magnetic_order": "antiferromagnetic"}, "notes_on_the_results": {"notes": ["Part of Np 6d lies far down, among the s bands, which pull its lower mark down to −13.1 eV, and can pull its centre too, which comes out at −3.36 eV, so neither is given as a value.", "The highest energy at which Rb 4p holds most of the states is −9.87 eV, and the next band begins 6.70 eV above that.", "The remaining notes are on the crystal's structure and ground state.", "The spins lie 7.9 Å or more apart and hardly couple, so they would be paramagnetic at all but the lowest temperatures.", "The electrons with a U may settle in several states, and this is the lowest that a search found in this cell."]}, "run_times": {"this_property": ["r²SCAN+U single point with density of states (18 atoms, 48 k-points, 245-point k-mesh for the density of states, spin-polarised): 76 s on 16 vCPUs (Intel Xeon)."]}}